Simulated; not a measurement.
{"formula": "Pb3Zr2TiO9", "space_group": "Cm", "property": "second-order optical susceptibility", "method": {"name": "r²SCAN perturbation theory to third order, for the electrons at low frequency with the ions held", "program": "The DFT code, with our own scripts for the figures over directions", "known_error": "In our tests on 17 crystals with gaps over 1.5 eV in r²SCAN, a main entry was typically 15% from the one measured with infrared light and at worst 3 times it, in NaNO₂, and small entries were far rougher."}, "notes": ["The response has local fields but no excitons, and keeps r²SCAN's own gap, which is about 3.3 eV on its k-mesh, though a mesh can miss the band edges.", "d is half of χ⁽²⁾, in Voigt's notation with x, y and z along a, b and c. Symmetry, and Kleinman's at low frequency, gives the entries that aren't listed, and all change sign in the inverted crystal.", "A powder's d is Kurtz and Perry's root mean square over orientations, which ignores phase matching. The largest d is a size, without its sign.", "Where a cation has a lone pair, as Pb, Bi and Sn can, r²SCAN can greatly overstate the polar distortion, as it did in PbTiO₃ and Sn₂P₂S₆.", "The tests that give the known error had no compound of Pb.", "The values leave out spin–orbit coupling.", "The remaining notes are on the crystal's structure and ground state.", "In a wide-gap oxide of Ti, V, Nb, Ta, Mo or W, the gap in r²SCAN is typically 0 to 15% below the measured edge of absorption, by our tests.", "With spin–orbit coupling a gap in r²SCAN is usually too narrow, so it needn't be nearer the real one than the gap without."], "values": {"powder_d_pm_per_V": 7.27, "largest_d_with_pump_and_harmonic_polarised_alike_pm_per_V": 10.6, "light_polarised_for_that_d": "at θ = 59° from z and φ = 180° from x", "d_pm_per_V": {"d32": -7.81, "d31": -6.33, "d11": 4.44, "d12": -0.95, "d13": 0.84, "d33": -0.16}, "refractive_indices_for_light_polarised": {"at θ = 31° from z and φ = 180° from x": 2.345, "along b": 2.41, "at θ = 59° from z and φ = 0° from x": 2.416}, "miller_ratio_pm_per_V": 0.069}, "structure": {"cell": {"a": 5.765, "b": 17.286, "c": 4.225, "beta": 90.87}, "sites": [["Pb", "2a", 0, 0, 0], ["Pb", "4b", -0.0113, 0.3424, -0.0102], ["Zr", "4b", 0.0229, 0.166, 0.4331], ["Ti", "2a", 0.5265, 0, 0.453], ["O", "2a", 0.5393, 0, 0.8726], ["O", "4b", 0.0571, 0.1599, 0.9064], ["O", "4b", 0.2774, 0.4212, 0.3702], ["O", "4b", 0.3041, 0.2434, 0.3782], ["O", "4b", 0.299, 0.0799, 0.3712]], "relaxed_in": "r²SCAN", "starting_structure": "a calculated one from the Materials Project"}, "ground_state": {"method": "r²SCAN", "program": "dft", "energy_above_hull_meV_per_atom": 27, "magnetic_order": "none"}, "notes_on_the_results": {"notes": ["Miller's ratio is the powder's d over the cube of the mean linear susceptibility. The run bounds its own numerical error at 0.03 pm/V in an entry of d."]}, "run_times": {"this_property": ["r²SCAN DFPT Raman tensors and χ⁽²⁾ with their ground state (15 atoms, 36 k-points, 80-point k-mesh for the density and further k-points of its own for the field's response): 2.4 min on 16 vCPUs (AMD EPYC)."]}}